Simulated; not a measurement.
{"material": "amorphous SiO₂/largely crystalline HfO₂ with an oxide layer of 75% Ti and 25% Mg", "family": "dipole layers between amorphous silica and largely crystalline hafnia", "design": {"dopant": "Mg", "codopant": "Ti", "share": 75}, "added_cations_1e14_per_cm2": {"Mg": 1.81, "Ti": 5.44}, "method": "Learned potentials made this structure. NEP89 quenched the two films, and PET-MAD relaxed them, and then, with every mass set to 25 u, melted the middle of the stack at 5000 K, held it at 3200 K for 4.5 ps, cooled it to 1400 K in 9 ps and then to 100 K, and relaxed it. r²SCAN at 500 eV (PAW, Γ point, dipole correction) then relaxed it for up to 12 steps, towards 0.12 eV/Å. Atoms tagged 0 stayed where the potentials put them, and those tagged 2 moved as one body. The undoped stacks' and crystalline oxides' values were calculated beforehand in the DFT code, with the same PAW files. A threshold shift is the vacuum step of a blank, which is the same stack with a layer of HfO₂, less this stack's.", "check_against_measurements": "This method missed its check: for six elements, differences between mean shifts were 0.32 V off, where 0.25 was allowed and predicting no change gives 0.44. That supports a large change's direction, and not its size. The other quantities are unchecked. Measured with Ti alone, in other stacks: about +0.25 V for 1 nm of its oxide (Maeng et al., Applied Physics Letters 96, 082905, 2010).", "limits": "There is no silicon channel, gate metal or fixed charge, and the layer was put at the interface by hand. The potentials have no explicit long-range electrostatics. PET-MAD's energies favour large dipoles more than r²SCAN's do, so it probably exaggerates differences between layers. The slab's free faces can set its gap. The melt's height is fixed by an assumed volume for each oxide, which the added thickness mostly repeats.", "note": "This is one small glass. Its step scatters from glass to glass by 0.6 to 1.2 V, depending on the layer, so only the mean of many is a prediction. A state's shares are as the DFT code divides it among the atoms, and another division would give other shares.", "zero_of_the_shifts": "The blank only adds HfO₂ to HfO₂, which should shift nothing, yet its vacuum step lies 0.26 ± 0.05 V from that of the stack with no layer, for an unknown cause. So the zero of these shifts is unsure by about that much, and those from the blank were mostly more negative than the measured ones. This layer's mean shift is negative from the blank and positive from the stack with no layer, so the calculation doesn't show which way it moves a threshold.", "threshold_shift_of_all_cells_V": {"mean": -0.209, "standard_error": 0.064, "cells": 125, "mean_from_the_stack_with_no_layer": 0.057}, "r2SCAN": {"vacuum_step_hafnia_less_silica_eV": -1.444, "slab_gap_eV": 3.148, "highest_filled_state_shares": {"O": 0.94, "Si": 0.02, "Hf": 0.01, "Mg": 0.0, "Ti": 0.03}, "lowest_empty_state_shares": {"O": 0.21, "Si": 0.0, "Hf": 0.02, "Mg": 0.0, "Ti": 0.77}, "threshold_shift_V": -0.106, "largest_force_left_eV_per_angstrom": 0.225, "dopants": {"Mg": {"effective_coordination_number": 4.54, "oxygen_bond_angstrom": 2.012, "share_of_its_oxygens_on_Si": 0.22, "share_of_its_oxygens_on_Hf": 0.67}, "Ti": {"effective_coordination_number": 4.77, "oxygen_bond_angstrom": 1.896, "share_of_its_oxygens_on_Si": 0.3, "share_of_its_oxygens_on_Hf": 0.52}}, "Si_O_Si_bridges": 43, "oxygens_on_one_Si": 10, "O_O_bonds": 0}, "structure_from_the_learned_potentials": {"cell_angstrom": [10.5, 10.5, 29.0], "elements": "O O Si O O O O O O O Si O O O Si Si O O Si Si O O Si Si O O Si O Si Si O Si Si Si Si Si O Si Si O Si O Si O O O O O Si O O O O O O Si O O O O O O O Si O O Si O O O O O Hf O O Hf O O O O O Hf Hf Hf O Hf O O O O Hf O O O Hf O O Hf Hf O O O O O O O Hf O O O Hf Hf Hf O O O O O O O O Hf O O O Hf Hf Hf O Hf O Hf O O Hf O O O O Hf Hf Hf O O Mg O Ti O O O Ti O O O Ti O Mg Ti O Ti O O Ti O O O", "tags": "0101110100101101000010010111110001110000000001010000111101111101111110002112122122111122222122111122112112122111211221212211211212222112112212211111111111111111111111", "positions_angstrom": [[8.918, 8.432, 8.485], [3.796, 10.367, 12.625], [9.775, 1.052, 7.251], [7.822, 10.135, 10.184], [9.958, 8.864, 10.978], [5.6, 0.739, 11.114], [4.837, 8.443, 8.083], [10.407, 4.836, 14.927], [6.283, 1.078, 8.699], [0.777, 1.049, 6.664], [6.826, 7.777, 12.184], [5.702, 6.305, 5.655], [0.68, 0.584, 11.192], [4.902, 6.532, 10.063], [7.134, 6.383, 6.527], [1.333, 8.482, 14.271], [3.78, 4.45, 5.4], [2.109, 9.531, 5.539], [1.842, 8.138, 6.38], [5.511, 2.351, 8.053], [10.393, 8.491, 15.032], [2.535, 3.349, 7.353], [4.111, 5.93, 6.05], [7.923, 3.853, 10.508], [6.579, 3.515, 7.83], [1.164, 9.431, 12.986], [0.5, 1.555, 9.958], [4.021, 4.927, 11.951], [10.45, 9.963, 12.073], [8.63, 8.741, 10.058], [4.159, 5.885, 7.674], [8.142, 3.76, 7.552], [2.794, 3.078, 8.923], [3.053, 10.25, 16.029], [2.686, 4.061, 11.661], [10.329, 3.686, 11.994], [8.94, 2.442, 6.952], [2.239, 0.499, 6.237], [9.228, 8.556, 6.894], [8.087, 7.658, 6.125], [5.133, 6.892, 8.518], [8.111, 5.044, 6.527], [3.501, 2.99, 6.089], [4.367, 2.756, 9.122], [4.866, 2.257, 6.579], [0.084, 2.98, 10.563], [2.849, 6.98, 5.732], [6.435, 4.475, 10.655], [3.508, 9.333, 8.412], [3.264, 0.193, 7.518], [6.653, 6.576, 8.069], [2.259, 8.384, 7.949], [7.74, 7.62, 10.822], [1.218, 4.597, 12.312], [2.875, 2.596, 12.335], [4.63, 9.944, 11.331], [0.204, 7.961, 6.437], [2.464, 4.185, 10.044], [7.724, 2.236, 10.682], [6.136, 6.332, 12.434], [5.596, 8.73, 11.736], [4.771, 2.649, 16.74], [8.663, 4.085, 9.063], [6.899, 0.934, 10.193], [3.692, 9.675, 9.999], [8.899, 4.424, 11.699], [5.365, 5.534, 11.269], [1.923, 1.764, 9.257], [10.21, 2.635, 13.198], [9.102, 10.183, 6.642], [2.8, 1.732, 5.306], [9.939, 0.973, 8.871], [10.258, 8.032, 23.267], [10.0, 2.528, 18.016], [8.48, 2.608, 19.958], [6.758, 2.784, 23.269], [1.279, 5.305, 19.986], [1.511, 4.077, 23.641], [3.258, 1.309, 21.88], [4.934, 9.935, 19.936], [10.256, 9.283, 21.683], [3.258, 2.782, 23.267], [8.482, 1.174, 18.494], [10.318, 9.023, 19.531], [10.436, 7.571, 18.022], [8.565, 6.596, 18.115], [8.508, 1.638, 23.694], [3.258, 6.56, 21.882], [6.759, 6.559, 21.881], [8.506, 9.327, 23.641], [8.508, 5.446, 22.169], [8.569, 7.956, 19.638], [10.259, 6.561, 21.878], [1.507, 1.636, 23.692], [1.245, 1.332, 18.191], [5.01, 5.075, 16.323], [4.519, 10.413, 16.754], [10.188, 3.915, 19.577], [3.258, 8.033, 23.268], [5.008, 1.636, 23.693], [1.455, 0.008, 19.979], [10.062, 5.094, 17.879], [10.258, 1.31, 21.881], [2.149, 10.095, 17.42], [3.51, 7.487, 18.305], [5.009, 6.886, 23.693], [4.991, 6.1, 18.136], [6.757, 9.282, 21.685], [10.257, 4.034, 21.687], [8.485, 10.412, 20.088], [6.812, 9.119, 19.586], [8.812, 1.468, 14.424], [6.759, 8.031, 23.268], [3.321, 4.692, 18.344], [1.987, 2.802, 16.975], [5.004, 4.077, 23.642], [8.505, 4.079, 23.643], [1.705, 7.0, 13.783], [6.758, 1.31, 21.881], [6.937, 2.482, 17.848], [8.51, 6.886, 23.694], [5.008, 0.196, 22.168], [6.366, 7.48, 18.534], [1.413, 2.688, 19.754], [3.258, 4.033, 21.683], [3.381, 3.259, 19.738], [6.867, 3.81, 19.61], [1.507, 0.197, 22.166], [5.212, 5.193, 19.971], [5.008, 5.447, 22.169], [5.007, 9.327, 23.642], [8.507, 0.198, 22.168], [6.758, 4.032, 21.685], [5.266, 2.507, 19.703], [3.072, 9.369, 19.321], [1.506, 9.327, 23.639], [8.186, 10.408, 15.525], [8.492, 5.214, 20.004], [3.258, 9.281, 21.684], [10.258, 2.783, 23.269], [1.579, 6.43, 18.343], [1.507, 5.447, 22.169], [1.507, 6.886, 23.693], [7.001, 4.964, 17.822], [9.852, 3.66, 16.363], [2.823, 1.02, 14.994], [6.405, 3.672, 16.437], [2.646, 3.889, 14.661], [7.637, 8.205, 13.514], [5.517, 1.987, 13.926], [8.566, 8.674, 15.062], [9.288, 0.065, 13.029], [8.15, 7.513, 16.402], [6.757, 0.061, 18.186], [3.219, 4.003, 16.426], [10.102, 10.486, 18.13], [1.327, 2.303, 14.433], [5.146, 1.227, 17.958], [2.111, 5.687, 16.4], [3.989, 1.494, 13.455], [1.61, 8.019, 19.76], [3.386, 1.353, 18.758], [1.477, 5.408, 14.602], [10.322, 1.763, 15.568], [2.607, 8.946, 15.192], [7.872, 3.199, 15.47]]}, "structure_after_r2SCAN": {"cell_angstrom": [10.5, 10.5, 29.0], "elements": "O O Si O O O O O O O Si O O O Si Si O O Si Si O O Si Si O O Si O Si Si O Si Si Si Si Si O Si Si O Si O Si O O O O O Si O O O O O O Si O O O O O O O Si O O Si O O O O O Hf O O Hf O O O O O Hf Hf Hf O Hf O O O O Hf O O O Hf O O Hf Hf O O O O O O O Hf O O O Hf Hf Hf O O O O O O O O Hf O O O Hf Hf Hf O Hf O Hf O O Hf O O O O Hf Hf Hf O O Mg O Ti O O O Ti O O O Ti O Mg Ti O Ti O O Ti O O O", "tags": "0101110100101101000010010111110001110000000001010000111101111101111110002112122122111122222122111122112112122111211221212211211212222112112212211111111111111111111111", "positions_angstrom": [[8.918, 8.432, 8.485], [3.8, 10.541, 12.659], [9.775, 1.052, 7.251], [7.832, 10.138, 10.157], [9.873, 8.731, 10.959], [5.64, 0.736, 11.147], [4.837, 8.443, 8.083], [10.031, 4.641, 14.735], [6.283, 1.078, 8.699], [0.777, 1.049, 6.664], [6.688, 7.748, 12.097], [5.702, 6.305, 5.655], [0.657, 0.462, 11.136], [4.855, 6.529, 10.054], [7.134, 6.383, 6.527], [1.012, 8.313, 14.186], [3.78, 4.45, 5.4], [2.109, 9.531, 5.539], [1.842, 8.138, 6.38], [5.511, 2.351, 8.053], [10.115, 8.41, 15.01], [2.535, 3.349, 7.353], [4.111, 5.93, 6.05], [7.884, 3.852, 10.488], [6.579, 3.515, 7.83], [0.959, 9.366, 12.983], [0.512, 1.503, 9.956], [3.925, 4.92, 11.921], [10.314, 9.9, 11.998], [8.557, 8.704, 10.029], [4.159, 5.885, 7.674], [8.142, 3.76, 7.552], [2.794, 3.078, 8.923], [2.627, 10.044, 15.858], [2.592, 4.066, 11.586], [10.23, 3.574, 12.005], [8.94, 2.442, 6.952], [2.239, 0.499, 6.237], [9.228, 8.556, 6.894], [8.087, 7.658, 6.125], [5.133, 6.892, 8.518], [8.111, 5.044, 6.527], [3.501, 2.99, 6.089], [4.367, 2.756, 9.122], [4.866, 2.257, 6.579], [0.048, 2.899, 10.583], [2.849, 6.98, 5.732], [6.381, 4.456, 10.629], [3.508, 9.333, 8.412], [3.264, 0.193, 7.518], [6.653, 6.576, 8.069], [2.259, 8.384, 7.949], [7.551, 7.625, 10.707], [1.12, 4.507, 12.273], [2.867, 2.562, 12.126], [4.587, 10.014, 11.348], [0.204, 7.961, 6.437], [2.399, 4.229, 9.978], [7.704, 2.238, 10.677], [6.034, 6.302, 12.405], [5.444, 8.736, 11.795], [4.077, 2.455, 16.736], [8.663, 4.085, 9.063], [6.907, 0.926, 10.18], [3.678, 9.723, 10.004], [8.852, 4.393, 11.69], [5.286, 5.496, 11.236], [1.941, 1.759, 9.283], [10.072, 2.508, 13.187], [9.102, 10.183, 6.642], [2.8, 1.732, 5.306], [9.939, 0.973, 8.871], [9.652, 7.844, 22.997], [9.387, 2.361, 17.758], [7.86, 2.425, 19.669], [6.152, 2.596, 23.0], [0.672, 5.126, 19.74], [0.905, 3.889, 23.371], [2.652, 1.121, 21.61], [4.366, 9.832, 19.663], [9.65, 9.095, 21.414], [2.652, 2.595, 22.997], [7.893, 0.988, 18.211], [9.732, 8.834, 19.277], [9.862, 7.358, 17.835], [7.956, 6.385, 17.918], [7.902, 1.45, 23.424], [2.652, 6.372, 21.612], [6.153, 6.371, 21.611], [7.9, 9.139, 23.372], [7.902, 5.259, 21.899], [7.975, 7.769, 19.414], [9.653, 6.373, 21.608], [0.901, 1.448, 23.422], [0.612, 1.135, 17.868], [4.468, 4.804, 16.058], [4.037, 10.202, 16.632], [9.589, 3.726, 19.316], [2.652, 7.845, 22.999], [4.402, 1.449, 23.423], [0.831, -0.182, 19.705], [9.463, 4.914, 17.638], [9.651, 1.122, 21.611], [1.582, 9.913, 17.135], [2.977, 7.318, 18.105], [4.403, 6.699, 23.424], [4.461, 5.903, 17.872], [6.151, 9.094, 21.415], [9.651, 3.846, 21.417], [7.898, 10.232, 19.825], [6.243, 8.921, 19.339], [8.523, 1.281, 14.291], [6.153, 7.844, 22.998], [2.738, 4.513, 18.156], [1.392, 2.631, 16.704], [4.398, 3.89, 23.372], [7.898, 3.891, 23.374], [1.239, 6.841, 13.599], [6.152, 1.122, 21.612], [6.31, 2.241, 17.525], [7.904, 6.698, 23.424], [4.402, 0.008, 21.899], [5.804, 7.302, 18.262], [0.793, 2.494, 19.463], [2.652, 3.845, 21.414], [2.755, 3.005, 19.496], [6.267, 3.635, 19.305], [0.901, 0.009, 21.896], [4.657, 5.037, 19.704], [4.402, 5.259, 21.899], [4.401, 9.139, 23.372], [7.9, 0.01, 21.898], [6.152, 3.844, 21.416], [4.678, 2.299, 19.5], [2.492, 9.222, 19.066], [0.9, 9.139, 23.37], [7.751, 10.272, 15.342], [7.893, 5.028, 19.76], [2.652, 9.093, 21.414], [9.652, 2.595, 23.0], [1.039, 6.28, 18.143], [0.901, 5.259, 21.899], [0.901, 6.699, 23.424], [6.426, 4.783, 17.569], [9.207, 3.587, 16.158], [2.424, 0.84, 14.836], [5.722, 3.265, 15.949], [2.279, 3.663, 14.485], [7.572, 8.149, 13.367], [5.009, 2.402, 14.355], [8.274, 8.549, 15.003], [9.075, 0.019, 12.825], [7.665, 7.354, 16.198], [6.209, -0.162, 17.944], [2.727, 3.831, 16.296], [9.493, 10.276, 17.86], [0.927, 2.176, 14.657], [4.605, 1.012, 17.879], [1.654, 5.549, 16.186], [3.621, 1.622, 13.52], [1.048, 7.854, 19.521], [2.754, 1.109, 18.569], [1.1, 5.224, 14.404], [9.935, 1.396, 15.542], [2.358, 8.686, 15.042], [7.48, 2.934, 15.254]]}, "run_times": ["melt and quench of 2 cells with the learned potential PET-MAD, 64 runs (166 atoms): 2,293 to 5,733 s each on 4 vCPUs (AMD EPYC, Intel Xeon).", "r²SCAN relaxation, 127 runs (166 atoms): 90 to 1,188 s each on 16 vCPUs (AMD EPYC, Intel Xeon).", "HSE06 single point, 4 runs (166 atoms): 429 to 590 s each on 16 vCPUs (AMD EPYC)."]}